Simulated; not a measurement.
{"formula": "C11H13FO4", "space_group": "C2", "property": "band gap", "method": {"name": "HSE06, without phonons or spin–orbit coupling, but for the values that name the coupling", "program": "dft", "known_error": "In our tests on crystals of molecules or rare-gas atoms, HSE06's gap was 2 to 4.6 eV narrower than our G₀W₀'s and 3.8 narrower than one measured band gap, though 0.3 above one edge of absorption."}, "notes": ["HSE06's band edges were sought on its k-mesh, at points where the ground state's bands lie at or near their edges, and where its own levels pointed to a narrower gap. So a place that symmetry doesn't fix is usually taken from those bands, and is only rough.", "Coordinates of k are in the reciprocal axes of the conventional cell."], "structure": {"cell": {"a": 13.048, "b": 5.018, "c": 15.247, "beta": 101.68}, "sites": [["C", "4c", 0.0418, 0, 0.3972], ["C", "4c", 0.0655, 0.8098, 0.3388], ["C", "4c", 0.0997, 0.2188, 0.8334], ["C", "4c", 0.1198, 0.1783, 0.4354], ["C", "4c", 0.1513, 0.7087, 0.1497], ["C", "4c", 0.1625, 0.7889, 0.3151], ["C", "4c", 0.1803, 0.5936, 0.2451], ["C", "4c", 0.1819, 0.0083, 0.8296], ["C", "4c", 0.2185, 0.5398, 0.0996], ["C", "4c", 0.2186, 0.1617, 0.4146], ["C", "4c", 0.2393, 0.9699, 0.3547], ["H", "4c", 0.0206, 0.5222, 0.0996], ["H", "4c", 0.0367, 1.0075, 0.5897], ["H", "4c", 0.0186, 0.0262, 0.9092], ["H", "4c", 0.0382, 0.2042, 0.7731], ["H", "4c", 0.1035, 0.3313, 0.4809], ["H", "4c", 0.1344, 0.4171, 0.8348], ["H", "4c", 0.1303, 0.2794, 0.0189], ["H", "4c", 0.1356, 0.4099, 0.249], ["H", "4c", 0.1483, 0.8105, 0.8345], ["H", "4c", 0.1765, 0.9161, 0.1508], ["H", "4c", 0.1842, 0.4593, 0.6625], ["H", "4c", 0.2325, 0.6389, 0.0391], ["H", "4c", 0.2209, 0.8014, 0.5558], ["O", "4c", 0.0435, 0.707, 0.1111], ["O", "4c", 0.0559, 0.197, 0.912], ["O", "4c", 0.1733, 0.2849, 0.0793], ["O", "4c", 0.211, 0.0334, 0.7437], ["F", "4c", 0.011, 0.6371, 0.6978]], "relaxed_in": "r²SCAN+rVV10", "starting_structure": "a measured one from the Crystallography Open Database"}, "values": {"band_gap_eV": 5.18, "gap_type": "indirect, but nearly direct", "valence_top_at": "zone-boundary point k = (0.5, 0.5, 0)", "conduction_bottom_at": "near k = (0, 0.57, 0)", "least_direct_gap_eV": 5.19, "least_direct_gap_at": "zone-boundary point k = (0.5, 0.5, 0)", "band_gap_with_spin_orbit_eV": 5.18}, "ground_state": {"method": "r²SCAN+rVV10", "program": "dft", "energy_above_hull_meV_per_atom": 228, "band_gap_eV": 4.28, "magnetic_order": "none"}, "notes_on_the_results": {"notes": ["At their nearest, the two edges' k-points lie 0.26 Å⁻¹ apart.", "Spin–orbit coupling doesn't change the gap in r²SCAN on this structure, and so is taken not to change HSE06's."]}, "run_times": {"this_property": ["HSE06 single point with band energies (58 atoms, 15 k-points, bands at 6 k-points): 43 s on 16 vCPUs (AMD EPYC).", "r²SCAN single point, 2 runs (58 atoms): 10 s (24 k-points) and 16 s (96 k-points) on 16 vCPUs (AMD EPYC).", "r²SCAN single point with band energies, 2 runs (58 atoms, 24 k-points): 17 s (bands at 32 k-points) and 22 s (bands at 65 k-points) on 16 vCPUs (AMD EPYC).", "r²SCAN+SOC single point with band energies (58 atoms, 24 k-points, with a search for the band edges over many further k-points): 2.5 min on 16 vCPUs (AMD EPYC).", "Together these used 70 vCPU-minutes.", "Of these, the runs added for a study of the band edges with spin–orbit coupling (methods run: r²SCAN, r²SCAN+SOC) used 58 vCPU-minutes.", "A calculation may also rest on runs that weren't added for it."]}}